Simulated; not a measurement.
{"formula": "BaSrCa2Se4", "space_group": "P2/m", "property": "large polarons", "method": {"name": "r²SCAN+rVV10, by Fröhlich's model and Feynman's solution of it, from the band masses, the Born charges and the vibrations at Γ, with the response to a field in r²SCAN", "program": "dft", "known_error": "In our tests on six simple semiconductors and halides, the electrons' coupling lay within 20% of the value that follows from measurements in five (listed by Devreese, arXiv:cond-mat/0004497) and was half of it in CuCl (whose measured phonon we took from memory), and holes, edges of d or f bands and compounds of Pb, Bi or Po weren't tested."}, "notes": ["Spin–orbit coupling is left out. Where an edge is made of the levels of Se, other than s levels, it can change that carrier's mass severalfold, and the other values change with the mass.", "Masses are in electron masses, at the polar phonons' energy from each band edge, and α is the Fröhlich coupling. The model leaves out short-range forces, which can trap a carrier whatever its α.", "Here k is in the reciprocal vectors of the cell that is given.", "The remaining notes are on the crystal's structure and ground state.", "The gap in r²SCAN+rVV10 is typically 20 to 30% too narrow, by our tests."], "caution": "Some of these results are doubtful; see the notes after them.", "values": {"electron_frohlich_coupling": null, "electron_polaron_binding_meV": null, "electron_polaron_mass_m_e": null, "hole_frohlich_coupling": 1.93, "hole_polaron_binding_meV": 54, "hole_polaron_mass_m_e": 0.95, "mean_longitudinal_polar_phonon_meV": 27}, "structure": {"cell": {"a": 7.554, "b": 4.358, "c": 7.575, "beta": 109.39}, "sites": [["Ba", "1a", 0, 0, 0], ["Sr", "1e", 0.5, 0.5, 0], ["Ca", "1f", 0, 0.5, 0.5], ["Ca", "1g", 0.5, 0, 0.5], ["Se", "2m", 0.2505, 0, 0.7324], ["Se", "2n", 0.264, 0.5, 0.2727]], "relaxed_in": "r²SCAN+rVV10", "starting_structure": "a calculated one from the Alexandria database"}, "ground_state": {"method": "r²SCAN+rVV10", "program": "dft", "energy_above_hull_meV_per_atom": 34, "magnetic_order": "none"}, "notes_on_the_results": {"notes": ["ε∞ is 4.99 and ε₀ is 11.2, and 1/ε∞ − 1/ε₀, as a mean over directions, is 0.111. The longitudinal polar modes that screen most lie between 23 and 31 meV.", "Electrons, at the zone-boundary point k = (0.5, 0.5, −0.5): the conductivity mass is 0.43, and α uses ⟨√m⟩² = 0.42. Summed over the polar modes, α is 1.62, and with a mean phonon of 27 meV the length √(ħ/2mω) is 18.2 Å. The polaron is bound by 45.3 meV, and its mass is 0.59. None of these numbers for the electrons counts as a value, since in r²SCAN+rVV10 another valley at Γ, or a flat stretch of the band, lies within 0.05 eV of their edge, and the model leaves that out.", "Holes, at Γ: the conductivity mass is 0.64, and α uses ⟨√m⟩² = 0.60. Summed over the polar modes, α is 1.93, and with a mean phonon of 27 meV the length √(ħ/2mω) is 15.3 Å. The polaron is bound by 54.2 meV, and its mass is 0.95. By direction and band, the masses run from about 0.24 to 1.0 or more, so one mass stands for them only roughly.", "Each band within 0.12 eV of an edge is calculated out to 0.4 Å⁻¹ from it, and interpolated smoothly between the calculated directions. The conductivity mass is from the carriers' mean squared speed in those bands, by Boltzmann's weights. Their kT is set to two fifths of the phonons' energy, so that a parabolic band's current would be carried at that energy.", "For the coupling and the range of masses, a band is taken as a parabola in each direction, which understates α and the polaron's mass where it flattens further out. Where it doesn't reach the phonons' energy, the parabola is fitted where it comes nearest to that, and is rough. In the coupling, a split-off band counts by its Boltzmann factor at 300 K, or is left out if it's over 0.04 eV away and flat in some direction. A polaron's mass is the conductivity mass times the factor that Feynman's whole solution gives for the ellipsoid that best fits its band."]}, "run_times": {"this_property": ["r²SCAN+rVV10 finite-difference Γ-point phonons with their ground state (8 atoms, 54 k-points): 51 s on 16 vCPUs (Intel Xeon).", "r²SCAN DFPT permittivity and Born charges with their ground state (8 atoms, 54 k-points, further k-points of its own for the field's response): 23 s on 16 vCPUs (AMD EPYC).", "r²SCAN+rVV10 single point with band energies, 2 runs (8 atoms, 48 k-points, bands at 105 k-points): 8 s each on 16 vCPUs.", "r²SCAN+rVV10 single point with band energies, 2 runs (8 atoms, 48 k-points, bands at 5 k-points): 8 to 10 s each on 4 vCPUs (Intel Xeon).", "Together these used 25 vCPU-minutes."]}}